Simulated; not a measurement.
{"formula": "HfZrPd2Sn2", "space_group": "Pm", "property": "relaxed structure and formation energy", "method": {"name": "r²SCAN", "program": "dft", "known_error": "On alloys and other crystals with few anions or none in our tests, it missed measured formation enthalpies by 0.05 eV per atom and volumes by 1.5% on average. Its competing phases and elements may have used any of our builds. Put on one zero, their energies agreed within 0.13 meV per atom in nine of ten, but about one magnetic run in fifty ended in another state."}, "notes": ["A learned potential took the relaxation's first steps, and DFT finished it. No distortion of lower symmetry was looked for, except any that an order of spins or orbitals brings, so the crystal may be unstable against one.", "The values with spin–orbit coupling rest on a further run, with no atom moved. All the others leave it out.", "The hull is built from a list of measured and predicted phases of these elements, in the same method. Most of those were relaxed by a learned potential and then loosely by DFT, which in a few left the potential's cell as it was.", "In our tests the cohesive energies of 22 transition metals missed by 0.4 eV per atom on average, and a compound carries its elements' errors in proportion.", "A label such as Hf1 counts that element's sites, in the structure's order.", "Our list of phases has no other structure of this formula, so none was compared.", "In an intermetallic compound, boride, carbide or silicide of a transition metal, the gap in r²SCAN can be too wide as well as too narrow."], "caution": "Some of these results are doubtful; see the notes after them.", "structure": {"cell": {"a": 8.967, "b": 4.483, "c": 13.45, "beta": 109.47}, "sites": [["Hf", "1a", 0, 0, 0], ["Hf", "1a", 0.2501, 0, 0.5003], ["Hf", "1a", 0.4999, 0, 0], ["Hf", "1b", 0.1252, 0.5, 0.7503], ["Zr", "1a", 0.75, 0, 0.5003], ["Zr", "1b", 0.375, 0.5, 0.25], ["Zr", "1b", 0.6251, 0.5, 0.7503], ["Zr", "1b", 0.875, 0.5, 0.25], ["Pd", "1a", 0.1877, 0, 0.8751], ["Pd", "1a", 0.4364, 0, 0.3758], ["Pd", "1a", 0.6879, 0, 0.8764], ["Pd", "1a", 0.9392, 0, 0.3757], ["Pd", "1b", 0.062, 0.5, 0.1236], ["Pd", "1b", 0.3111, 0.5, 0.625], ["Pd", "1b", 0.5615, 0.5, 0.1237], ["Pd", "1b", 0.8144, 0.5, 0.6262], ["Sn", "1a", 0.1247, 0, 0.2495], ["Sn", "1a", 0.3745, 0, 0.7502], ["Sn", "1a", 0.6248, 0, 0.2498], ["Sn", "1a", 0.8761, 0, 0.751], ["Sn", "1b", 0.0008, 0.5, 0.5005], ["Sn", "1b", 0.2496, 0.5, 0.9993], ["Sn", "1b", 0.4997, 0.5, 0.5007], ["Sn", "1b", 0.75, 0.5, 0.0001]], "relaxed_in": "r²SCAN", "before_relaxation": {"source": "a calculated one from the Open Quantum Materials Database", "space_group": "Pm", "cell": {"a": 9.003, "b": 4.501, "c": 13.507, "beta": 109.47}, "sites": [["Hf", "1a", 0, 0, 0], ["Hf", "1a", 0.25, 0, 0.5004], ["Hf", "1a", 0.4998, 0, 0], ["Hf", "1b", 0.1252, 0.5, 0.7504], ["Zr", "1a", 0.7501, 0, 0.5003], ["Zr", "1b", 0.3749, 0.5, 0.25], ["Zr", "1b", 0.625, 0.5, 0.7503], ["Zr", "1b", 0.875, 0.5, 0.25], ["Pd", "1a", 0.1877, 0, 0.8752], ["Pd", "1a", 0.436, 0, 0.3761], ["Pd", "1a", 0.6882, 0, 0.8768], ["Pd", "1a", 0.9399, 0, 0.376], ["Pd", "1b", 0.0617, 0.5, 0.1232], ["Pd", "1b", 0.3105, 0.5, 0.6247], ["Pd", "1b", 0.5614, 0.5, 0.1233], ["Pd", "1b", 0.8151, 0.5, 0.6264], ["Sn", "1a", 0.1247, 0, 0.2495], ["Sn", "1a", 0.3747, 0, 0.7502], ["Sn", "1a", 0.6249, 0, 0.25], ["Sn", "1a", 0.8758, 0, 0.751], ["Sn", "1b", 0.0004, 0.5, 0.5004], ["Sn", "1b", 0.2496, 0.5, 0.9994], ["Sn", "1b", 0.5, 0.5, 0.5008], ["Sn", "1b", 0.75, 0.5, 0.0001]]}}, "values": {"formation_energy_eV_per_atom": -0.819, "energy_above_hull_meV_per_atom": 0, "cohesive_energy_eV_per_atom": 5.28, "band_gap_eV": 0.52, "gap_is_direct": true, "least_direct_gap_eV": 0.52, "density_g_per_cm3": 9.38, "volume_Å3_per_atom": 21.24, "magnetic_order": "none", "formation_energy_with_spin_orbit_eV_per_atom": -0.818, "band_gap_with_spin_orbit_eV": 0.5, "least_direct_gap_with_spin_orbit_eV": 0.5, "dimensions_of_bonding": 3, "is_polar": true, "nearest_neighbours_Å": {"Hf–Pd": 2.73, "Pd–Sn": 2.73, "Zr–Pd": 2.75}, "neighbours": {"Hf1, Hf2, Hf3 and Hf4": "4 Pd at 2.73 to 2.75 Å and 6 Sn at 3.16 to 3.18 Å", "Zr1, Zr2, Zr3 and Zr4": "4 Pd at 2.75 to 2.76 Å and 6 Sn at 3.17 to 3.18 Å", "Pd1": "4 Sn at 2.74 Å and 4 Hf (3 at 2.74 and 1 at 2.75 Å)", "Pd2, Pd4 and Pd8": "1 Hf at 2.73 Å, 4 Sn at 2.74 to 2.76 Å and 3 Zr at 2.75 Å", "Pd3, Pd5 and Pd7": "2 Hf at 2.73 to 2.74 Å, 4 Sn at 2.74 to 2.76 Å and 2 Zr at 2.75 to 2.76 Å", "Pd6": "4 Sn (1 at 2.73, 1 at 2.74 and 2 at 2.75 Å), 3 Hf at 2.74 Å and 1 Zr at 2.76 Å", "Sn1 and Sn7": "4 Pd at 2.74 to 2.76 Å, 2 Hf at 3.16 to 3.18 Å and 4 Zr at 3.17 to 3.18 Å", "Sn2 and Sn8": "4 Pd at 2.74 to 2.76 Å, 4 Hf at 3.17 Å and 2 Zr at 3.17 Å", "Sn3": "4 Pd (2 at 2.75 and 2 at 2.76 Å), 1 Hf at 3.17 Å and 5 Zr (4 at 3.17 and 1 at 3.18 Å)", "Sn4 and Sn5": "4 Pd at 2.73 to 2.75 Å, 3 Hf at 3.16 to 3.17 Å and 3 Zr at 3.17 to 3.18 Å", "Sn6": "4 Pd at 2.74 Å, 5 Hf (1 at 3.16 and 4 at 3.17 Å) and 1 Zr at 3.18 Å"}, "lowest_mixture_of_other_formulas": [{"formula": "HfPdSn", "space_group": "F-43m", "share_of_atoms": 0.5, "formation_energy_eV_per_atom": -0.774, "structure_is_from": "the Materials Project"}, {"formula": "ZrPdSn", "space_group": "F-43m", "share_of_atoms": 0.5, "formation_energy_eV_per_atom": -0.863, "structure_is_from": "the Materials Project"}], "energy_above_that_mixture_meV_per_atom": 0}, "notes_on_the_results": {"notes": ["With a gap as narrow as this crystal's, r²SCAN can put the wrong valley lowest, as it does in Ge.", "The formation energy is relative to hcp Hf, ω-Zr (lower in r²SCAN than its usual form), fcc Pd (ferromagnetic in r²SCAN, unlike the real metal; the moments lower that metal by about 10 meV per Pd atom) and grey Sn.", "No moments survive from a start with parallel spins.", "The band gap is direct, at Γ. The conduction bands are as low at the zone-boundary point k = (0, 0.5, 0.5), to within 0.01 eV. Here k is in the reciprocal axes of the conventional cell."]}, "run_times": {"relaxation_and_ground_state": ["The learned potential PET-MAD, first guess at the structure, which DFT may not use (24 atoms): 15 s on 4 vCPUs (AMD EPYC).", "r²SCAN single point, 2 runs (24 atoms): 43 s (24 k-points) and 57 s (18 k-points, spin-polarised) on 4 vCPUs (AMD EPYC).", "r²SCAN single point, 2 runs (24 atoms): 32 s (96 k-points) and 39 s (72 k-points) on 16 vCPUs (AMD EPYC).", "r²SCAN relaxation (24 atoms, 48 k-points, 4 steps): 39 s on 16 vCPUs (AMD EPYC).", "r²SCAN single point with band energies, 2 runs (24 atoms, 48 k-points): 31 s (bands at 26 k-points) and 73 s (bands at 108 k-points) on 16 vCPUs (AMD EPYC).", "r²SCAN+SOC single point with band energies (24 atoms, 24 k-points, bands at 12 k-points): 65 s on 16 vCPUs (AMD EPYC).", "Together these used 82 vCPU-minutes."]}}